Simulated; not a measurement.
{"material": "amorphous Zn₅₁Al₃₅Ga₇Mg₇ oxide", "nominal_atomic_percent": {"Al": 15.84, "Ga": 3.17, "Mg": 3.17, "O": 54.75, "Zn": 23.08}, "how_its_cells_were_made": "The learned potential PET-MAD-S 1.6 cooled 6 melts of about 96 atoms (starting temperature 3100 to 3500 K) at 71 to 210 K/ps, with its pressure corrected to DFT's, to 45% of their starting temperature, and then to 300 K in a few ps. VASP, in r²SCAN+rVV10 without spin, then relaxed each glass's atoms and volume at 0 K. Springs kept the hot anions from pairing. So fast a quench leaves more disorder than a real glass has, and the composition may really crystallise or unmix.", "cell": "Number 2 of 6. One cell's values scatter about the glass's.", "atoms_in_the_cell": {"Al": 15, "Ga": 3, "Mg": 3, "O": 52, "Zn": 22}, "structure": {"method": "A learned potential's quench, last relaxed in r²SCAN+rVV10 by our DFT code.", "cubic_cell_side_angstrom": 10.374, "positions_angstrom": {"Al": [[8.39, 6.89, 3.7], [9.72, 2.02, 1.83], [1.88, 2.89, 7.19], [1.39, 6.17, 6.57], [3.43, 4.85, 5.4], [2.52, 6.2, 9.54], [7.22, 4.46, 8.68], [9.96, 9.17, 5.72], [5.79, 0.95, 5.07], [5.44, 6.2, 0.19], [7.63, 4.48, 2.14], [8.26, 2.44, 6.59], [4.69, 4.24, 2.55], [10.35, 4.55, 8.94], [4.5, 1.15, 1.88]], "Ga": [[10.22, 1.47, 4.79], [5.04, 9.62, 10.02], [4.0, 7.9, 5.08]], "Mg": [[5.03, 2.67, 7.19], [6.9, 1.49, 9.63], [2.22, 8.74, 7.68]], "O": [[2.41, 7.55, 0.26], [8.3, 1.62, 8.2], [9.33, 3.02, 5.32], [1.04, 10.18, 8.7], [3.77, 9.43, 8.64], [0.81, 10.15, 4.51], [8.94, 5.49, 2.76], [6.0, 3.16, 8.96], [7.78, 4.17, 7.04], [6.31, 4.18, 3.29], [6.12, 0.66, 0.9], [4.51, 5.76, 1.73], [7.61, 6.18, 5.1], [0.53, 2.86, 2.84], [3.22, 2.42, 8.36], [9.25, 0.44, 6.04], [5.2, 7.4, 6.38], [1.36, 6.28, 2.54], [8.73, 4.59, 9.59], [0.38, 5.62, 5.06], [7.61, 8.11, 2.7], [4.15, 8.24, 3.28], [4.11, 5.38, 9.55], [4.34, 1.25, 6.03], [6.47, 6.07, 8.9], [6.93, 5.56, 0.96], [0.46, 8.97, 1.81], [2.23, 4.48, 6.61], [4.37, 2.92, 1.4], [9.05, 0.88, 3.08], [1.16, 5.19, 10.03], [6.22, 10.28, 8.66], [3.65, 0.24, 0.59], [4.89, 4.53, 6.33], [3.18, 9.21, 5.99], [0.46, 3.02, 8.2], [0.73, 8.03, 6.54], [2.53, 6.77, 7.89], [6.39, 9.79, 5.72], [8.58, 8.5, 6.93], [10.09, 1.11, 0.41], [2.78, 6.49, 5.15], [5.6, 1.1, 3.36], [3.52, 4.04, 3.86], [10.3, 5.72, 7.61], [5.47, 7.99, 0.42], [6.68, 2.25, 5.85], [8.21, 2.92, 1.6], [1.59, 2.06, 5.62], [9.61, 7.72, 10.0], [3.03, 0.92, 3.08], [9.58, 8.09, 4.29]], "Zn": [[7.01, 7.8, 6.07], [4.19, 3.4, 9.88], [4.78, 6.08, 7.71], [1.0, 7.26, 4.13], [2.71, 0.48, 5.19], [8.21, 6.47, 10.27], [9.15, 9.36, 2.76], [0.34, 9.58, 0.02], [6.56, 4.42, 5.25], [2.28, 2.61, 3.63], [0.33, 4.74, 3.28], [4.86, 9.8, 7.09], [7.69, 10.2, 7.34], [7.22, 1.35, 2.4], [10.12, 1.33, 8.84], [3.12, 7.06, 2.02], [5.79, 8.24, 2.33], [9.75, 7.54, 8.07], [1.75, 10.02, 2.66], [9.2, 5.02, 5.98], [0.6, 6.96, 0.89], [2.77, 0.67, 9.27]]}}, "density": {"method": "The volume that VASP's r²SCAN+rVV10 gave after the learned potential's quench.", "known_error": "It was 4% from the measured density (root mean square) in 45 oxide glasses and dense films.", "g_per_cm3": 4.4}, "thermal_conductivity": {"method": "Calculated by the harmonic theory of Allen and Feldman, in r²SCAN+rVV10 without spin, by our plane-wave PAW DFT code. That relaxed the cell's atoms again at its volume, to 0.003 eV/Å, and found its force constants by perturbation theory, at 500 eV and Γ. They were interpolated to 4×4×4 wavevectors, with the long-ranged forces of the Born charges. A mode's diffusivity sums its couplings to the others by the heat flux, and we gave that sum's delta function a Gaussian's standard deviation of 1.3 meV, which is four spacings of the lower half of the modes. The modes have Bose–Einstein statistics, and the structure is frozen at every temperature. Anharmonicity, the long free paths of sound waves, any electrons' heat and a film's interfaces are left out.", "known_error": "It usually reads low, and it failed its check on films. For about 55 bulk oxide glasses at room temperature, it gave a median 0.8 of the measured value, and 0.65 to 1.1 for eight in ten. About a quarter of those were measured as diffusivities, which we multiplied by our own heat capacities. For 19 oxide and nitride films the median was 0.8 too, but that range was 0.5 to 1.6, and it predicted the changes between one laboratory's films no better than assuming none. In–Zn and In–Ga–Zn oxides read 0.45 to 0.75, and no oxide of Hf or Zr could be checked. Other temperatures are nearly unchecked, and the cold values can be much lower still, as Si₃N₄'s was at 100 K.", "at_300_k_w_per_m_k": 0.888, "along_x_y_and_z_at_300_k_w_per_m_k": [0.924, 0.875, 0.865], "by_temperature_w_per_m_k": {"100 K": 0.449, "150 K": 0.619, "200 K": 0.741, "250 K": 0.827, "300 K": 0.888, "400 K": 0.965, "500 K": 1.01, "600 K": 1.03}}, "dielectric_response": {"method": "Perturbation theory in r²SCAN+rVV10 by our DFT code, on a shifted 2×2×2 mesh, with the ions' part from the harmonic modes at Γ. One soft mode can dominate that part in a cell.", "known_error": "These weren't themselves checked against measurements. In 356 oxide cells both constants were a median 2% above those of a method in VASP, whose static constant erred by about 25% against measured oxides. That one was 1.6 to 1.8 times too high for five of nine films with much La or Zr, and only 0.4 to 0.6 of the four highest measured constants, those of Nb₂O₅, SrTa₂O₆, LaLuO₃ and a bismuth borate.", "electronic_dielectric_constant": 3.37, "static_dielectric_constant": 11.1, "mean_born_charges_e": {"Al": 2.7, "Ga": 2.88, "Mg": 2.01, "O": -1.93, "Zn": 2.05}}, "notes_on_the_results": {"remarks": ["1 of the 6 melts showed Bragg peaks at first, and ended amorphous only when cooled again, faster."]}, "run_times": ["r²SCAN+rVV10 relaxation, perturbation theory with a field and Allen–Feldman sums in our DFT code (95 atoms): 402 s on 16 vCPUs (AMD EPYC)."]}